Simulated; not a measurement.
{"formula": "CuSbSe2", "space_group": "Pnma", "property": "point defect", "of": {"defect": "Sb on Se's site", "site": ["Se", "4c", 0.1213, 0.25, 0.3236]}, "method": {"name": "HSE06 supercell at one k-point, with the atoms held where r²SCAN+rVV10 left them after a search in PBEsol, and corrected for its size", "program": "VASP 6.6.1, with our DFT code for the band gap and the permittivities, and pydefect 0.10.1 for the correction", "known_error": "This sort of defect wasn't checked systematically, but donors' levels deeper than 0.1 eV were 0.3 eV from measured ones on average, and anion vacancies' 0.5 eV."}, "notes": ["Only the nearest neighbours are listed, so longer bonds may be left out.", "The remaining notes are on the crystal's structure and ground state.", "r²SCAN+rVV10 puts Cu's and Ag's filled d levels too high, so such a compound's gap is typically 0.6 to 1.1 eV too narrow, and can close."], "caution": "Some of these results are doubtful; see the notes after them.", "structure": {"cell": {"a": 6.347, "b": 3.969, "c": 14.923}, "sites": [["Cu", "4c", 0.2462, 0.25, 0.1716], ["Sb", "4c", 0.2749, 0.25, 0.9404], ["Se", "4c", 0.1213, 0.25, 0.3236], ["Se", "4c", 0.3756, 0.25, 0.5972]], "relaxed_in": "r²SCAN+rVV10", "starting_structure": "a calculated one from the Materials Project"}, "values": {"host_band_gap_eV": 1.21, "stable_charges": [0, -1], "transition_levels": [{"charges": "0/-1", "above_valence_band_eV": null, "below_conduction_band_eV": null}]}, "ground_state": {"method": "r²SCAN+rVV10", "program": "our DFT code", "energy_above_hull_meV_per_atom": 0, "magnetic_order": "none"}, "notes_on_the_results": {"notes": ["Charges from +1 to −1 were calculated, in a supercell of 64 atoms whose images lie 10.2 Å apart. There, at one mean-value k-point, away from Γ, VASP relaxed nine defect structures with PBEsol, and then, with r²SCAN+rVV10, the best at each charge that the defect held. A relaxation stops, often at its first step in the second functional, once it is predicted to gain under 4 meV more in the first or 8 meV in the second, and that gain is counted. One that runs out of steps may have up to 50 meV left. The size correction (after Kumagai and Oba) uses a static permittivity of 16 to 55 by axis. Of two sites it is on the one that is lowest at a charge of −1, by 0.04 eV in PBEsol. Its other charges were started only there, and on another site its levels may differ.", "VASP then ran HSE06 on two of the defect's structures and on the perfect cell, with the atoms held. Those are the states that were stable in r²SCAN or might become so, and the hybrid hasn't tested any other charge. The valence-band top is the perfect cell's highest level, moved by r²SCAN's step from its k-point to the true top, and the gap of 1.2 eV is HSE06's by our DFT code. These values leave out spin–orbit coupling, which narrows the ground state's gap by 0.04 eV.", "A carrier is widely spread in the hybrid. In so small a cell its exchange with itself and the size correction then make its level too deep, so that isn't settled. In our tests such acceptors came out 0.15 to 0.35 eV deeper than measured.", "As the Fermi level rises through the gap, the defect's charge goes from 0 to −1. (0/−1) isn't settled, and came out 0.31 eV above the valence-band top and 0.90 eV below the conduction-band bottom. No positive state was found to be stable in the gap.", "Counting from the valence-band top, the study from r²SCAN+rVV10's energies, in the same gap, has (0/−1) at 0.10 eV.", "At a charge of −1, it has 2 Cu at 2.51 Å and 2 Sb at 2.81 Å, where Se had 2 Cu at 2.39 Å and 2 Sb at 2.72 Å. At a charge of 0, with one unpaired electron and 31% of the atoms' spin on one Sb and one Cu, it has 2 Cu at 2.51 Å and 2 Sb at 2.80 Å, where Se had 2 Cu at 2.39 Å and 2 Sb at 2.72 Å.", "At a charge of 0 a carrier has a wide orbital, which in so small a cell gains up to 0.09 eV too much by exchange with itself, so it may be bound that much less."]}, "run_times": {"this_property": ["Our DFT code, r²SCAN single point, 2 runs (16 atoms): 11 s (24 k-points) and 31 s (112 k-points) on 4 vCPUs (AMD EPYC).", "Our DFT code, r²SCAN single point with band energies, 3 runs (16 atoms, 72 k-points): from 9 s (bands at 32 k-points) to 17 s (bands at 95 k-points) on 16 vCPUs (AMD EPYC), summing to 36 s.", "Our DFT code, r²SCAN single point with band energies, 2 runs (16 atoms): 22 s (72 k-points, bands at 6 k-points) and 24 s (64 k-points, bands at 4 k-points) on 4 vCPUs (AMD EPYC).", "Our DFT code, HSE06 single point with band energies (16 atoms, 64 k-points, bands at 3 k-points): 3.3 min on 32 vCPUs (AMD EPYC).", "Our DFT code, HSE06 single point (16 atoms, 64 k-points): 2.2 min on 32 vCPUs (AMD EPYC).", "Our DFT code, r²SCAN DFPT Γ-point phonons, permittivity and Born charges with their ground state (16 atoms, 72 k-points, 200-point k-mesh for the density and further k-points of its own for the field's response): 6.0 min on 16 vCPUs (AMD EPYC).", "pydefect, finite-size charge corrections, 10 runs: 2 to 3 s each on 4 vCPUs (AMD EPYC), summing to 28 s.", "Its runs, timed or not, include those on the perfect crystal, and the semilocal search for the defect's structures."]}}